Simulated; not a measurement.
{"formula": "Li6Mn2O7", "space_group": "P-1", "property": "magnetic ordering temperature, exchange couplings and magnons", "method": {"name": "r²SCAN+U (U = 1.7 eV on Mn) fit to collinear orders' energies, with a classical Monte Carlo", "program": "The DFT code and UppASD 6.0.2", "known_error": "On oxides and fluorides with a U it was mostly too low, and came within a quarter of the measured ordering temperature for 7 of 9 in our first test but only 1 of 11 in a second, where it gave 0.1 to 2 times the measured one, and it was far too high for a ferromagnetic iodide."}, "notes": ["The couplings are from the energies of collinear orders, with the relaxed crystal held. 25 runs were made, in cells of up to 30 atoms. The k-meshes have 32 to 75 points.", "The magnons are from linear spin-wave theory without anisotropy.", "The Curie–Weiss temperature is much rougher than an ordering temperature, and can have the wrong sign where couplings compete.", "A coupling's neighbours are the number of such pairs that an atom of its first site has, on average.", "With the same couplings, quantum spins S would have mean-field and Curie–Weiss temperatures (S + 1)/S times as large as these classical ones.", "With a U the couplings and magnons may still be too strong. Classical spins order too low, which can hide that in the temperature.", "The remaining notes are on the crystal's structure and ground state.", "In our tests on oxides, the gap in r²SCAN with a U missed measured ones by 0.5 eV on average, and was about as often too wide as too narrow.", "r²SCAN+U can choose the wrong magnetic order, or give one to a crystal that really has none."], "values": {"neel_temperature_K": 25, "mean_field_temperature_K": 84, "curie_weiss_temperature_K": -34, "model_keeps_the_order": true, "magnon_bandwidth_meV": 14, "fastest_magnon_speed_km_per_s": 4.1, "slowest_magnon_speed_km_per_s": 1.1, "mean_spins_with_what_they_induce_μB": {"Mn": 3.0}, "chief_couplings": [{"pair": "Mn–Mn", "distance_Å": 2.9, "neighbours": 1, "spins": "parallel", "J_meV": 4.2}, {"pair": "Mn–Mn", "distance_Å": 2.9, "neighbours": 1, "spins": "parallel", "J_meV": 1.6}, {"pair": "Mn–Mn", "distance_Å": 3.84, "neighbours": 1, "spins": "opposed", "J_meV": -15.6}, {"pair": "Mn–Mn", "distance_Å": 4.91, "neighbours": 2, "spins": "parallel", "J_meV": 0.45}, {"pair": "Mn–Mn", "distance_Å": 4.91, "neighbours": 1, "spins": "opposed", "J_meV": 0.11}, {"pair": "Mn–Mn", "distance_Å": 4.94, "neighbours": 2, "spins": "opposed", "J_meV": 0.11}, {"pair": "Mn–Mn", "distance_Å": 4.96, "neighbours": 1, "spins": "opposed", "J_meV": 0.05}, {"pair": "Mn–Mn", "distance_Å": 5.68, "neighbours": 2, "spins": "opposed", "J_meV": -0.25}, {"pair": "Mn–Mn", "distance_Å": 6.21, "neighbours": 2, "spins": "opposed", "J_meV": 0.37}, {"pair": "Mn–Mn", "distance_Å": 6.21, "neighbours": 1, "spins": "parallel", "J_meV": -0.27}, {"pair": "Mn–Mn", "distance_Å": 6.35, "neighbours": 2, "spins": "opposed", "J_meV": -0.07}, {"pair": "Mn–Mn", "distance_Å": 6.35, "neighbours": 1, "spins": "opposed", "J_meV": -0.06}, {"pair": "Mn–Mn", "distance_Å": 6.69, "neighbours": 1, "spins": "parallel", "J_meV": 0.01}]}, "structure": {"cell": {"a": 4.908, "b": 4.94, "c": 5.685, "alpha": 88.2, "beta": 73.24, "gamma": 78.19}, "sites": [["Li", "2i", 0.265, 0.5797, 0.4396], ["Li", "2i", 0.2762, 0.1309, 0.1681], ["Li", "2i", 0.2967, 0.1409, 0.691], ["Mn", "2i", 0.2453, 0.6378, 0.931], ["O", "1a", 0, 0, 0], ["O", "2i", 0.0048, 0.505, 0.771], ["O", "2i", 0.4635, 0.7604, 0.6442], ["O", "2i", 0.4858, 0.717, 0.1192]], "relaxed_in": "r²SCAN+U (U = 1.7 eV on Mn)", "starting_structure": "a calculated one from the Open Quantum Materials Database"}, "ground_state": {"method": "r²SCAN+U", "program": "dft", "energy_above_hull_meV_per_atom": 31, "magnetic_order": "antiferromagnetic"}, "notes_on_the_results": {"notes": ["They are fitted to E = −Σ J e·e over pairs of unit vectors, so a positive J favours parallel spins. There are 14 couplings, out to 7.4 Å, which take in those of longer bonds. Of the couplings, 1 is too small to tell from none, and taken as none. The fit has no separate term for 5 bonds within that reach, the shortest at 6.40 Å, so their couplings are either missing or taken in by others. The fit misses the energies by 0.00 meV per spin, where those energies span 22 meV per spin.", "All of one atom's couplings add up to: Mn +21.6 meV. In such a sum each counts as positive where it favours this order. In the model, parallel spins lie 15 meV per spin above this order, with the structure held.", "In the model this order is stable against every small turn, so no spiral, canting or other order lies lower."]}, "run_times": {"this_property": ["r²SCAN+U single point, 23 runs (30 atoms, spin-polarised): from 10 s to 20 s (both of those: 40 k-points) on 16 vCPUs (Intel Xeon), summing to 5.6 min.", "r²SCAN+U single point, 2 runs (15 atoms, 75 k-points, spin-polarised): 15 to 25 s each on 4 vCPUs (Intel Xeon).", "UppASD, classical Heisenberg Monte Carlo temperature scan with the model's ground state and spin waves (4 spins and 36 couplings per cell, supercells of some thousands of spins): 26 s on 16 vCPUs (AMD EPYC).", "Together these used 99 vCPU-minutes."]}}